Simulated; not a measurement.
{"formula": "Pd5Zn6", "space_group": "Immm", "property": "relaxed structure and formation energy", "method": {"name": "r²SCAN", "program": "dft", "known_error": "On alloys and other crystals with few anions or none in our tests, it missed measured formation enthalpies by 0.05 eV per atom and volumes by 1.5% on average. Its competing phases and elements may have used any of our builds. Put on one zero, their energies agreed within 0.13 meV per atom in nine of ten, but about one magnetic run in fifty ended in another state."}, "notes": ["A learned potential took the relaxation's first steps, and DFT finished it. No distortion of lower symmetry was looked for, except any that an order of spins or orbitals brings, so the crystal may be unstable against one.", "The hull is built from a list of measured and predicted phases of these elements, in the same method. Most of those were relaxed by a learned potential and then loosely by DFT, which in a few left the potential's cell as it was.", "In our tests the cohesive energies of 22 transition metals missed by 0.4 eV per atom on average, and a compound carries its elements' errors in proportion.", "The states at the Fermi level are averaged over about 0.1 eV.", "A label such as Pd1 counts that element's sites, in the structure's order.", "The formation energy is relative to fcc Pd (ferromagnetic in r²SCAN, unlike the real metal; the moments lower that metal by about 10 meV per Pd atom) and hcp Zn.", "Our list of phases has no other structure of this formula, so none was compared."], "structure": {"cell": {"a": 4.295, "b": 5.849, "c": 12.851}, "sites": [["Pd", "2a", 0, 0, 0], ["Pd", "4i", 0, 0, 0.3272], ["Pd", "4j", 0.5, 0, 0.1612], ["Zn", "4h", 0, 0.229, 0.5], ["Zn", "8l", 0, 0.2614, 0.1608]], "relaxed_in": "r²SCAN", "before_relaxation": {"source": "a calculated one from the Alexandria database", "space_group": "Immm", "cell": {"a": 4.326, "b": 5.967, "c": 12.993}, "sites": [["Pd", "2a", 0, 0, 0], ["Pd", "4i", 0, 0, 0.3268], ["Pd", "4j", 0.5, 0, 0.1602], ["Zn", "4h", 0, 0.2271, 0.5], ["Zn", "8l", 0, 0.2619, 0.1611]]}}, "values": {"formation_energy_eV_per_atom": -0.518, "energy_above_hull_meV_per_atom": 37, "cohesive_energy_eV_per_atom": 3.18, "band_gap_eV": 0.0, "states_at_fermi_level_per_eV_per_atom": 0.31, "unenhanced_sommerfeld_coefficient_mJ_per_K2_per_mol_of_atoms": 0.74, "density_g_per_cm3": 9.51, "volume_Å3_per_atom": 14.68, "magnetic_order": "none", "dimensions_of_bonding": 3, "is_polar": false, "nearest_neighbours_Å": {"Pd–Zn": 2.57}, "neighbours": {"Pd1": "8 Zn (4 at 2.57 and 4 at 2.67 Å) and 4 Pd at 2.98 Å [distorted cuboctahedron]", "Pd2": "8 Zn (4 at 2.57, 2 at 2.59 and 2 at 2.63 Å) and 4 Pd (2 at 2.93 and 2 at 3.03 Å) [distorted anticuboctahedron]", "Pd3": "8 Zn (2 at 2.61, 4 at 2.64 and 2 at 2.68 Å) and 6 Pd (2 at 2.93, 2 at 2.98 and 2 at 3.03 Å)", "Zn1": "6 Pd (2 at 2.59, 2 at 2.61 and 2 at 2.67 Å) and 5 Zn (1 at 2.68 and 4 at 2.98 Å)", "Zn2": "7 Pd at 2.57 to 2.68 Å and 6 Zn at 2.79 to 3.14 Å"}, "lowest_mixture_of_other_formulas": [{"formula": "PdZn", "space_group": "P4/mmm", "share_of_atoms": 0.818, "formation_energy_eV_per_atom": -0.596, "structure_is_from": "the Materials Project"}, {"formula": "PdZn3", "space_group": "I4/mmm", "share_of_atoms": 0.182, "formation_energy_eV_per_atom": -0.376, "structure_is_from": "the Materials Project"}], "energy_above_that_mixture_meV_per_atom": 37}, "notes_on_the_results": {"notes": ["The relaxed crystal is itself among the listed phases, one from Alexandria.", "No lower state came from starting with parallel spins."]}, "run_times": {"relaxation_and_ground_state": ["The learned potential PET-MAD, first guess at the structure, which DFT may not use (11 atoms): 13 s on 4 vCPUs (AMD EPYC).", "r²SCAN single point, 5 runs (11 atoms): from 12 s (192 k-points, light settings) to 29 s (540 k-points) on 4 vCPUs (AMD EPYC), summing to 96 s.", "r²SCAN relaxation, 2 runs (11 atoms, 5 steps): 8 s (240 k-points) and 16 s (540 k-points) on 16 vCPUs (AMD EPYC).", "r²SCAN single point with band energies (11 atoms, 320 k-points, bands at 233 k-points): 15 s on 16 vCPUs (AMD EPYC).", "Together these used 18 vCPU-minutes."]}}